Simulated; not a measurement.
{"formula": "Cs2PbNiCl6", "space_group": "Fm-3m", "property": "altermagnetism and spin splitting", "method": {"name": "r²SCAN+U+rVV10 (U = 2.4 eV on Ni)", "program": "dft", "known_error": "Its classing of a given order agreed with a second analysis for all 137 antiferromagnets in our tests, so it is as sure as the calculated order and structure."}, "notes": ["In the calculated order, spins are opposed in half of the Ni–Ni pairs at 7.41 Å and in all at 10.48 Å. The real crystal's pattern can be another.", "The values leave out spin–orbit coupling.", "The remaining notes are on the crystal's structure and ground state.", "In our tests on five chlorides and bromides, the gap in r²SCAN with a U was up to 1.5 eV too narrow.", "With spin–orbit coupling a gap in r²SCAN+U+rVV10 is usually too narrow, so it needn't be nearer the real one than the gap without.", "r²SCAN+U+rVV10 can choose the wrong magnetic order, or give one to a crystal that really has none."], "values": {"is_altermagnet": false, "largest_spin_moment_within_a_sphere_μB": 1.67}, "structure": {"cell": {"a": 10.477}, "sites": [["Cs", "8c", 0.25, 0.25, 0.25], ["Pb", "4a", 0, 0, 0], ["Ni", "4b", 0.5, 0.5, 0.5], ["Cl", "24e", 0.2693, 0, 0]], "relaxed_in": "r²SCAN+U+rVV10 (U = 2.4 eV on Ni)", "starting_structure": "a calculated one from the Alexandria database"}, "ground_state": {"method": "r²SCAN+U+rVV10", "program": "dft", "energy_above_hull_meV_per_atom": 21, "magnetic_order": "antiferromagnetic"}, "notes_on_the_results": {"notes": ["It isn't an altermagnet, since a translation takes one spin's atoms to the other's, which makes the two spins' bands the same at every k-point. None of the orders that were searched is one."]}}